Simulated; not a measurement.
{"formula": "Sc6PtCu5", "space_group": "Cmmm", "property": "plasma frequency and Fermi velocity", "method": {"name": "r²SCAN", "program": "The DFT code and BoltzTraP2 26.3.1", "known_error": "In our tests on 28 metals, its plasma frequencies missed the measured ones by 13% in the median and were mostly too high, most of all in the magnets Fe and FeSn, at 1.7 and 2.6 times the measured."}, "notes": ["BoltzTraP2 interpolated the bands from 1134 irreducible k-points. The sums over the Fermi surface are at 300 K, without spin–orbit coupling. The plasma frequency is Drude's, unscreened. All electrons are taken to have one mean free path λ, which isn't calculated. Correlations that make electrons heavier are left out."], "values": {"plasma_frequency_eV": 4.08, "rms_fermi_velocity_1e5_m_per_s": 4.34, "resistivity_times_mean_free_path_1e-16_ohm_m2": 13.8, "lowest_plasma_frequency_eV": 3.68, "highest_plasma_frequency_eV": 4.66, "resistivity_times_mean_free_path_along_best_axis_1e-16_ohm_m2": 11.2, "resistivity_times_mean_free_path_along_worst_axis_1e-16_ohm_m2": 16.2}, "structure": {"cell": {"a": 4.577, "b": 13.761, "c": 6.505}, "sites": [["Sc", "4k", 0, 0, 0.2504], ["Sc", "8n", 0, 0.3328, 0.2509], ["Pt", "2b", 0.5, 0, 0], ["Cu", "2c", 0.5, 0, 0.5], ["Cu", "4i", 0, 0.1678, 0], ["Cu", "4j", 0, 0.1632, 0.5]], "relaxed_in": "r²SCAN", "starting_structure": "a calculated one from the Alexandria database"}, "ground_state": {"method": "r²SCAN", "program": "dft", "energy_above_hull_meV_per_atom": 0, "magnetic_order": "none"}, "notes_on_the_results": {"notes": ["The plasma frequency is 4.66 eV along c, 3.85 along a and 3.68 along b, with a root mean square of 4.08. On their own k-mesh, these sums have 0.58 states per eV and atom at the Fermi level.", "The resistivity times λ is 11.2 × 10⁻¹⁶ Ω m² along c, 15.0 along a and 16.2 along b, with a harmonic mean of 13.8."]}, "run_times": {"this_property": ["r²SCAN single point with band energies, 8 runs (12 atoms, 216 k-points): from 14 s (bands at 72 k-points) to 45 s (bands at 567 k-points) on 16 vCPUs (Intel Xeon), summing to 3.2 min.", "BoltzTraP2, band interpolation and Boltzmann transport, 4 runs (12 atoms): from 4 s (9 bands, 72 irreducible k-points) to 10 s (10 bands, 1,134 irreducible k-points) on 4 vCPUs (Intel Xeon), summing to 24 s.", "Together these used 52 vCPU-minutes."]}}